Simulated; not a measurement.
{"material": "amorphous Ge₄₀Te₄₅Se₁₅", "nominal_atomic_percent": {"Ge": 40.0, "Se": 15.0, "Te": 45.0}, "how_its_cells_were_made": "A learned potential (a NEP) cooled 6 melts of about 100 atoms (starting temperature 1200 K) at 0.7 to 2.1 K/ps, under 0.3 GPa, and another, PET-MAD, annealed them. VASP, in r²SCAN+rVV10 without spin, then relaxed each glass's atoms and volume at 0 K. The melts were cooled under a load, which was chosen to bring six trial glasses near their measured densities. So fast a quench leaves more disorder than a real glass has, and the composition may really crystallise or unmix.", "cell": "Number 4 of 6. One cell's values scatter about the glass's.", "atoms_in_the_cell": {"Ge": 40, "Se": 15, "Te": 45}, "structure": {"method": "A learned potential's quench, last relaxed in r²SCAN+rVV10 by our DFT code.", "cubic_cell_side_angstrom": 14.462, "positions_angstrom": {"Ge": [[1.76, 8.97, 0.97], [8.99, 8.44, 9.33], [9.97, 9.44, 3.55], [8.88, 2.22, 7.61], [7.41, 12.6, 7.14], [9.06, 6.77, 6.13], [14.25, 5.76, 8.11], [9.35, 2.01, 1.36], [2.73, 11.16, 3.91], [1.41, 6.16, 10.16], [8.61, 1.6, 11.99], [13.72, 9.59, 9.62], [0.17, 2.55, 6.29], [6.46, 1.69, 4.73], [9.23, 10.17, 12.4], [2.51, 12.79, 0.79], [2.87, 2.32, 14.4], [1.55, 1.27, 3.15], [9.91, 5.94, 2.36], [8.04, 13.3, 0.84], [1.89, 6.69, 5.12], [6.24, 8.3, 3.31], [5.32, 10.5, 14.22], [10.57, 10.87, 6.99], [2.56, 9.31, 11.75], [5.38, 6.97, 6.39], [13.6, 14.42, 0.68], [3.97, 12.76, 7.15], [6.31, 11.55, 10.64], [10.83, 2.66, 4.47], [9.43, 9.66, 1.05], [11.45, 2.63, 10.6], [4.38, 3.24, 10.42], [6.17, 3.73, 13.46], [4.39, 4.31, 4.23], [12.96, 1.52, 8.94], [13.32, 10.65, 1.52], [3.84, 6.14, 13.1], [2.43, 9.6, 7.9], [12.03, 12.78, 9.9]], "Se": [[13.93, 14.23, 10.21], [0.56, 2.9, 8.62], [10.87, 7.21, 4.17], [6.52, 6.02, 4.47], [4.66, 4.64, 0.58], [8.7, 10.8, 9.88], [11.04, 1.05, 12.33], [7.07, 0.96, 1.25], [0.7, 10.74, 14.23], [4.12, 8.89, 1.14], [12.84, 11.43, 8.02], [2.77, 5.71, 3.02], [2.25, 1.77, 5.38], [8.9, 3.89, 3.13], [10.68, 8.31, 7.61]], "Te": [[3.91, 0.01, 9.08], [12.17, 5.9, 1.01], [10.12, 14.2, 8.86], [6.57, 11.4, 1.88], [6.4, 2.99, 7.07], [10.24, 13.3, 2.32], [11.86, 8.56, 0.18], [9.01, 0.61, 4.91], [7.1, 6.82, 8.47], [8.75, 3.76, 13.8], [1.46, 11.13, 10.06], [0.15, 7.81, 11.95], [3.83, 0.78, 2.03], [12.11, 10.88, 11.67], [11.92, 10.76, 4.68], [9.74, 7.33, 11.51], [9.1, 3.56, 10.02], [6.07, 5.22, 11.36], [6.47, 9.03, 12.44], [12.75, 2.44, 0.41], [11.75, 12.62, 14.46], [0.78, 9.28, 3.39], [1.16, 6.61, 14.4], [5.57, 13.42, 5.2], [6.71, 14.21, 9.32], [3.97, 12.3, 13.02], [12.7, 0.78, 6.43], [10.48, 4.2, 6.67], [3.51, 5.12, 6.8], [3.53, 7.64, 9.73], [12.04, 6.2, 9.6], [0.54, 3.39, 1.93], [0.11, 8.28, 7.16], [1.62, 12.01, 6.24], [8.34, 12.92, 12.77], [1.17, 14.39, 13.52], [14.04, 4.93, 5.39], [7.9, 9.61, 5.13], [12.82, 4.56, 11.68], [5.45, 10.72, 8.01], [14.33, 13.73, 3.13], [8.12, 7.31, 1.06], [3.95, 8.83, 5.11], [5.09, 1.53, 12.56], [2.2, 4.22, 11.86]]}}, "density": {"method": "The volume that VASP's r²SCAN+rVV10 gave after the learned potential's quench.", "known_error": "It was about 4% under the measured density in 32 chalcogenide glasses and films.", "g_per_cm3": 5.4}, "thermal_conductivity": {"method": "Calculated by the harmonic theory of Allen and Feldman, in r²SCAN+rVV10 without spin, by our plane-wave PAW DFT code. That relaxed the cell's atoms again at its volume, to 0.003 eV/Å, and found its force constants by perturbation theory, at 300 eV and Γ. They were interpolated to 4×4×4 wavevectors. The long-ranged forces of the Born charges are left out in this cell, where the filled and empty levels at that k-point, which may be a defect's, lie within 0.5 eV, and the levels there are smeared by 0.05 eV. A mode's diffusivity sums its couplings to the others by the heat flux, and we gave that sum's delta function a Gaussian's standard deviation of 0.32 meV, which is four spacings of the lower half of the modes. The modes have Bose–Einstein statistics, and the structure is frozen at every temperature. Anharmonicity, the long free paths of sound waves, any electrons' heat and a film's interfaces are left out.", "known_error": "It usually reads low, and it failed its check on changes. For about 35 chalcogenide glasses and films at room temperature, it gave a median of about 0.75 of the measured value, and 0.6 to 1.15 for eight in ten. Most bulk selenides read about 0.7, as did Ge₂Sb₂Te₅, the best-measured film, while one laboratory's films and two Te-rich glasses mostly read high. It followed the changes among bulk Ge–Ga–Se glasses, but among like tellurides it did worse than assuming none. Other temperatures are unchecked, and many such glasses soften or crystallise below 600 K.", "at_300_k_w_per_m_k": 0.159, "along_x_y_and_z_at_300_k_w_per_m_k": [0.17, 0.153, 0.155], "by_temperature_w_per_m_k": {"100 K": 0.149, "150 K": 0.155, "200 K": 0.158, "250 K": 0.159, "300 K": 0.159, "400 K": 0.16, "500 K": 0.16, "600 K": 0.161}}, "notes_on_the_results": {"remarks": ["1 of the 6 melts showed Bragg peaks at first, and ended amorphous only when cooled again, faster."]}, "run_times": ["r²SCAN+rVV10 relaxation, perturbation theory and Allen–Feldman sums in our DFT code (100 atoms): 1,001 s on 16 vCPUs (AMD EPYC)."]}